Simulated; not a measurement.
{"formula": "Pt3Sn2Bi", "space_group": "Cmcm", "property": "orbital make-up of the electronic states", "method": {"name": "r²SCAN, with Löwdin's projections of the states", "program": "our DFT code", "known_error": "In our tests on 61 crystals, our DFT code and VASP agreed within 0.05 eV on a centre and 1 point on a share nine times in ten, but another choice of orbitals often changes a share by 10 to 60% of itself, and typically moves a centre by 0.1 eV, or by 0.3 for an early metal's d and 0.7 for a metal's p."}, "notes": ["Our DFT code projects the states on free atoms' orbitals, made orthogonal by Löwdin's method, and our own script averages over energy, so counts and shares are approximate.", "A shell's centre is the mean energy of the middle 80% of its filled states, over all its element's atoms, and its marks are the means around their 10% and 90% points. Its count includes its share of the bonds, so a formally empty shell has one too.", "Energies are from the Fermi level, and states are counted down to −12 eV, or −17 for Sn 5s, Sn 5p, Bi 6s and Bi 6p. A shell may have gaps between its marks, so its centre is a mean and needn't be a level. Weight in a distant band can pull a mark far out, and the centre too.", "Densities of states are of both spins, and are converged to about 5%, except beside narrow peaks and in dips. Those at the Fermi level are averaged over about 0.1 eV, so beside a steep edge they take in its tail.", "The rest of the states lies in shells that aren't named, such as most elements' outer s, or in no orbital, as between the atoms. Most metals' empty p shells aren't projected on, so their neighbours' counts and shares take in part of that weight.", "These states are calculated without spin–orbit coupling, which would split Bi 6p, Pt 5d and Sn 5p."], "structure": {"cell": {"a": 12.696, "b": 7.262, "c": 5.511}, "sites": [["Pt", "4a", 0, 0, 0], ["Pt", "8e", 0.322, 0, 0], ["Sn", "8g", 0.1643, 0.1682, 0.25], ["Bi", "4c", 0, 0.6623, 0.25]], "relaxed_in": "r²SCAN", "starting_structure": "a calculated one from the Alexandria database"}, "values": {"filled_shells": {"Pt 5d": {"electrons_per_atom": 9.0, "centre_eV": -3.72, "lower_mark_eV": -5.7, "upper_mark_eV": -2.0}, "Sn 5s": {"electrons_per_atom": 1.5, "centre_eV": -7.82, "lower_mark_eV": -9.7, "upper_mark_eV": -2.2}, "Sn 5p": {"electrons_per_atom": 2.5, "centre_eV": -3.89, "lower_mark_eV": -7.1, "upper_mark_eV": -0.8}, "Bi 6s": {"electrons_per_atom": 1.8, "centre_eV": -11.27, "lower_mark_eV": -12.7, "upper_mark_eV": -4.0}, "Bi 6p": {"electrons_per_atom": 3.0, "centre_eV": -3.89, "lower_mark_eV": -6.8, "upper_mark_eV": -0.8}}, "states_at_the_fermi_level_per_eV_per_atom": 0.39, "mean_states_per_eV_per_atom_in_ranges_from_the_fermi_level": {"−1.5 to 0 eV": 0.39, "−0.3 to 0 eV": 0.31, "0 to 0.3 eV": 0.49, "0 to 1.5 eV": 0.39}, "shares_at_the_fermi_level_percent": {"Pt 5d": 34, "Sn 5p": 29, "Bi 6p": 17, "Sn 5s": 8, "Bi 6s": 2, "the rest": 9}, "states_at_the_fermi_level_per_eV_per_atom_of_its_element": {"Pt 5d": 0.27, "Sn 5s": 0.096, "Sn 5p": 0.34, "Bi 6s": 0.055, "Bi 6p": 0.39}}, "ground_state": {"method": "r²SCAN", "program": "our DFT code", "energy_above_hull_meV_per_atom": 18, "magnetic_order": "none"}, "notes_on_the_results": {"notes": ["Within 1.5 eV of the Fermi level the density of states, per eV and atom and averaged over about 0.1 eV, is highest (0.50) at +0.15 eV. Within 1.5 eV of the Fermi level it is lowest (0.24) at +1.25 eV.", "The remaining notes are on the crystal's structure and ground state.", "Another structure of this formula, one from our own calculations in space group Cmcm too but with its atoms arranged differently, lies 16 meV per atom below the crystal."]}, "run_times": {"this_property": ["Our DFT code, r²SCAN single point with density of states (12 atoms, 252 k-points, 1,452-point k-mesh for the density of states): 56 s on 16 vCPUs (Intel Xeon)."]}}